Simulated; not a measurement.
{"formula": "RbPbNpCl6", "space_group": "P-31c", "property": "Bader charges", "method": {"name": "r²SCAN+U (U = 1 eV on Np), with Bader's analysis of the density", "program": "our DFT code", "known_error": "In our tests on over 100 crystals, our DFT code's and VASP's mean charges of an element differed by 0.01 e in the median, and by about 0.3 e at most, in perchlorates, where our DFT code's match a calculation with all the electrons."}, "notes": ["A Bader charge is not an oxidation state: in a salt it's usually smaller, and in an alloy it also counts how the atoms share the space.", "Our own script averages the atoms' charges, and gives any maximum of the density on a bond between two like atoms of a non-metal or metalloid to those atoms.", "The values leave out spin–orbit coupling.", "The remaining notes are on the crystal's structure and ground state.", "The ground state's moments on neptunium are the spins alone, without the orbital moments that spin–orbit coupling brings. The real moments on neptunium, and their order, may be quite different, or they may vanish.", "With spin–orbit coupling a gap in r²SCAN+U is usually too narrow, so it needn't be nearer the real one than the gap without.", "r²SCAN+U can choose the wrong magnetic order, or give one to a crystal that really has none."], "caution": "The crystal's structure or ground state is in some doubt; see the notes after the results.", "values": {"mean_charges_e": {"Rb": 0.9, "Pb": 1.35, "Np": 2.11, "Cl": -0.73}, "mean_basin_volumes_Å3": {"Rb": 30.2, "Pb": 24.7, "Np": 21.3, "Cl": 37.2}}, "structure": {"cell": {"a": 7.42, "c": 13.82}, "sites": [["Rb", "2b", 0, 0, 0], ["Pb", "2c", "1/3", "2/3", 0.25], ["Np", "2d", "2/3", "1/3", 0.25], ["Cl", "12i", 0.0142, 0.3776, 0.6354]], "relaxed_in": "r²SCAN+U (U = 1 eV on Np)", "starting_structure": "a calculated one from the Alexandria database"}, "ground_state": {"method": "r²SCAN+U", "program": "our DFT code", "energy_above_hull_meV_per_atom": 50, "magnetic_order": "ferromagnetic", "kind_of_order_is_decided_in_this_method": false}, "notes_on_the_results": {"notes": ["The basins leave out 9% of the cell, where the density is under 0.001 electrons per bohr³.", "The remaining notes are on the crystal's structure and ground state.", "The magnetic order is undecided, since the lowest states are too close to rank with confidence. The spins lie 7.4 Å or more apart and hardly couple, so they would be paramagnetic at all but the lowest temperatures."]}, "run_times": {"this_property": ["Our DFT code, r²SCAN+U single point with Bader charges (18 atoms, 75 k-points, spin-polarised): 37 s on 16 vCPUs (Intel Xeon)."]}}